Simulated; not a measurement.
{"formula": "As10Te3", "space_group": "R-3m", "property": "band gap", "method": {"name": "HSE06, without phonons or spin–orbit coupling, but for the values that name the coupling", "program": "dft", "known_error": "In our tests HSE06 closed several narrow gaps, of up to 0.3 eV, and an optical one of 0.75 eV. A zero can also be false where the real crystal has a lower symmetry."}, "notes": ["The calculation keeps the crystal's symmetry, so it could miss a gap that needs orbitals or charges to order, or atoms to pair."], "values": {"band_gap_eV": 0.0, "band_gap_with_spin_orbit_eV": 0.0}, "structure": {"cell": {"a": 3.863, "c": 72.731}, "sites": [["As", "6c", 0, 0, 0.0876], ["As", "6c", 0, 0, 0.1517], ["As", "6c", 0, 0, 0.2285], ["As", "6c", 0, 0, 0.3069], ["As", "6c", 0, 0, 0.468], ["Te", "3a", 0, 0, 0], ["Te", "6c", 0, 0, 0.3825]], "relaxed_in": "r²SCAN+rVV10", "starting_structure": "a guess, made by putting other elements into another crystal's structure, and relaxing or resizing it with learned potentials"}, "ground_state": {"method": "r²SCAN+rVV10", "program": "dft", "energy_above_hull_meV_per_atom": 42, "band_gap_eV": 0.0, "band_gap_with_spin_orbit_eV": 0.0, "magnetic_order": "none"}, "notes_on_the_results": {"notes": ["The valence and conduction bands overlap, by at least 0.41 eV.", "When HSE06 is made self-consistent with spin–orbit coupling, any gap is still under 0.05 eV."]}, "run_times": {"this_property": ["HSE06 single point with band energies (13 atoms, 49 k-points, bands at 8 k-points): 3.5 min on 16 vCPUs (AMD EPYC).", "HSE06+SOC single point with band energies (13 atoms, 49 k-points, bands at 4 k-points): 9.3 min on 32 vCPUs (AMD EPYC).", "Together these used 5.9 vCPU-hours."]}}